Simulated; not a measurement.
{"formula": "NpAsSe", "space_group": "P2_1/m", "property": "magnetic ground state among collinear orders", "method": {"name": "r²SCAN", "program": "dft", "known_error": "On compounds of Ce, Yb and the actinides in our tests, it told rightly whether a magnet has a net moment or is an antiferromagnet in 29 of 41, and gave moments to 30 of 43 that have no magnetic order."}, "notes": ["The moments are spins alone, and a site's is that within a sphere whose radius is about 0.4 of its atom's shortest bond.", "The values with spin–orbit coupling rest on a further run, with no atom moved and the spins started along c. All the others leave it out.", "A partly filled 5f shell has several states in r²SCAN, and a calculation can end in one that is up to 0.1 eV per atom above the lowest, with another gap and another ranking of the magnetic orders. In our tests, r²SCAN's volumes for metals with moments on uranium, plutonium or americium ran from 6% too small to 15% too large. An order of the 5f electrons can distort a crystal far more here than it really does: in our tests it strained a cubic one by 3.5%.", "The moments on neptunium are the spins alone, without the orbital moment, which opposes the spin and is usually as large or larger. The real moments on neptunium, and their order, may be quite different, and in many such metals they vanish.", "The fillings of the 5f orbitals in these states weren't compared, so some of the difference between them may not be a coupling of the spins.", "DFT can miss strong correlation in the 5f bands of neptunium, so the real states at the Fermi level may be quite different.", "r²SCAN can give a metal moments that are too large, or that the real one lacks, and can choose the wrong order."], "caution": "Some of these results are doubtful; see the notes after them.", "structure": {"cell": {"a": 4.043, "b": 4.006, "c": 8.764, "beta": 90.87}, "sites": [["Np", "2e", 0.2379, 0.25, 0.2767], ["As", "2e", 0.7039, 0.25, 0.0063], ["Se", "2e", 0.2556, 0.25, 0.6294]], "relaxed_in": "r²SCAN", "starting_structure": "a calculated one from the Materials Project"}, "values": {"magnetic_order": "antiferromagnetic", "kind_of_order_is_decided_in_this_method": true, "net_moment_μB_per_formula_unit": 0.0, "site_moments_μB": {"Np": [3.68, -3.68], "As": [0.04, -0.04], "Se": [0.03, -0.03]}, "with_spin_orbit": {"sizes_of_spin_moments_μB": {"Np": 3.52}}, "without_it_on_the_same_k_points": {"sizes_of_spin_moments_μB": {"Np": 3.68}}, "list_of_orders_from_another_structure_or_filling": [{"order": "spins opposed in half of the Np–Np pairs at 3.99 Å, half at 4.86 Å, half at 5.54 Å and all at 5.64 Å", "energy_meV_per_magnetic_atom": -99}, {"order": "parallel spins", "energy_meV_per_magnetic_atom": 0}, {"order": "spins opposed in none of the Np–Np pairs at 3.99 Å, all at 4.86 Å, none at 5.54 Å and none at 5.64 Å", "energy_meV_per_magnetic_atom": 0.7}, {"order": "spins opposed in none of the Np–Np pairs at 3.99 Å, none at 4.86 Å, all at 5.54 Å and none at 5.64 Å", "energy_meV_per_magnetic_atom": 18.4}, {"order": "the ground state's order (spins opposed in none of the Np–Np pairs at 3.99 Å, all at 4.86 Å, all at 5.54 Å and none at 5.64 Å)", "energy_meV_per_magnetic_atom": 19.7}]}, "ground_state": {"method": "r²SCAN", "program": "dft", "energy_above_hull_meV_per_atom": 0}, "notes_on_the_results": {"notes": ["By their coarse meshes of k-points, the list's energies can be several meV off.", "The crystal's relaxation began in space group P4/nmm with 6 atoms in the primitive cell, and didn't keep that symmetry.", "Spins are parallel out to 4.04 Å, and opposed in all of the Np–Np pairs at 4.82 Å and in all at 4.85 Å. The spins form alternating (001) layers, 3.9 to 4.9 Å apart. The pairs that Se bridges at over 140° are Np–Se–Np at 5.69 Å (148°), all parallel.", "This is the lowest state found from six collinear starts. The list's distances and energies, per Np, are from rougher runs with fewer k-points, on the structure to which parallel spins first relaxed. With the two compared states relaxed and with the full k-points, this state lies 26 meV per Np below parallel spins. The order that is lowest in the list ends 35 meV per Np above this one. The list leaves out further states, from +19.7 up.", "This order ends lower than in the list, after a relaxation that strains the crystal by up to 1.7% and shifts atoms by up to 0.19 Å.", "Parallel spins gain 127 meV per Np by a distortion that changes the crystal's symmetry, to which an opposed order led, and the comparison allows for that. Much of that gain may come from another filling of the f orbitals, and not from the atoms' moves.", "The list is from before parallel spins gained 127 meV per Np, so its differences hold much of that gain, and aren't couplings of the spins.", "The ground state's bands, in r²SCAN, touch or overlap only slightly, and that functional can close a real gap."]}}